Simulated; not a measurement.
{"formula": "Pd9Cu2Te", "space_group": "P4/mmm", "property": "magnetic ground state among collinear orders", "method": {"name": "r²SCAN", "program": "dft", "known_error": "On metals with no moment on V to Ni or in an f shell in our tests, it told rightly whether a magnet has a net moment or is an antiferromagnet in 4 of 7, gave moments to 7 of 18 that have no magnetic order, and made weak magnets' moments several times too large. Its competing phases and elements may have used any of our builds. Put on one zero, their energies agreed within 0.13 meV per atom in nine of ten, but about one magnetic run in fifty ended in another state."}, "notes": ["The moments are spins alone, and a site's is that within a sphere whose radius is about 0.4 of its atom's shortest bond.", "A label such as Pd2 counts that element's sites, in the structure's order.", "The values with spin–orbit coupling rest on a further run, with no atom moved and the spins started along c. All the others leave it out."], "caution": "Some of these results are doubtful; see the notes after them.", "structure": {"cell": {"a": 3.952, "c": 11.508}, "sites": [["Pd", "1a", 0, 0, 0], ["Pd", "2e", 0, 0.5, 0.5], ["Pd", "2g", 0, 0, 0.3407], ["Pd", "4i", 0, 0.5, 0.1793], ["Cu", "2h", 0.5, 0.5, 0.3416], ["Te", "1c", 0.5, 0.5, 0]], "relaxed_in": "r²SCAN", "starting_structure": "a calculated one from the Alexandria database"}, "values": {"magnetic_order": "ferromagnetic", "kind_of_order_is_decided_in_this_method": false, "net_moment_μB_per_formula_unit": 0.67, "magnetisation_T": 0.044, "site_moments_μB": {"Pd2": 0.11, "Pd3": 0.1, "Pd4": 0.06}, "spin_polarisation_at_fermi_level_percent": -5, "with_spin_orbit": {"sizes_of_spin_moments_μB": {"Pd": 0.06}, "net_spin_moment_μB_per_formula_unit": 0.55}, "without_it_on_the_same_k_points": {"sizes_of_spin_moments_μB": {"Pd": {"from": 0.02, "to": 0.16}}, "net_spin_moment_μB_per_formula_unit": 0.87}}, "ground_state": {"method": "r²SCAN", "program": "dft", "energy_above_hull_meV_per_atom": 50}, "notes_on_the_results": {"notes": ["The polarisation is averaged over about 0.1 eV, and is negative since it favours the minority spin.", "The magnetic order is undecided, since the lowest states are too close to rank with confidence. One of them has no moments, and the values are for another. The pairs that Te bridges at over 140° are Pd–Te–Pd at 5.71 Å (180°). DFT often gives a metal weak moments that the real one lacks, so this one's may not be real.", "No state is clearly lower than this one, of those found from 13 collinear starts. With the full k-points, and relaxed only where that promised a gain, the best other state, which has no moments, lies 0.1 meV per magnetic atom higher. One rougher run, whose opposed spins are slight within the atomic spheres, ended 0.1 meV per magnetic atom above parallel spins, and isn't counted among the other states. The atoms that count as magnetic here are 8/9 of the Pd."]}}